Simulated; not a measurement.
{"material": "amorphous La₀.₈Nb₀.₂O₁.₇ on monolayer WS₂", "family": "amorphous insulators on monolayer channels", "design": {"channel": "WS2", "host": "La", "guest": "Nb", "share": 0.2, "nitrogen": 0}, "what": "one periodic stack of amorphous La₀.₈Nb₀.₂O₁.₇ and monolayer WS₂, with two interfaces", "formula": "La32Nb8W12H8O72S24", "method": "A stack is periodic, with one perfect trigonal prismatic sheet of 12 formula units between the two faces of a film of the insulator. The film was melted and quenched alone by the learned potential PET-MAD, with every mass set to 25 u, and four hydrogens on each face, which extra anions balance (two H₂O in an oxide). Restraints kept it within 21 Å, the anions apart, and each hydrogen on an anion near its face. That potential, with D3's dispersion, laid the sheet on the film and set the stack's height. Then r²SCAN+rVV10 relaxed its atoms for up to about eight steps at Γ, and r²SCAN at one other k-point lined up the sheet and the film's middle by the potentials at their atoms. The insulator's edges are medians over 6 cells of the glass alone, which PET-MAD quenched and r²SCAN relaxed. They are from PBE0 with 1/ε∞ of exact exchange, in one snapshot of PET-MAD's zero-point and 300 K vibrations. The sheet is cut from the 2H crystal, as r²SCAN+rVV10 relaxes that. Its edges are the free sheet's in HSE06, each moved as spin–orbit coupling moves r²SCAN's. The code is our DFT code, but for the crystal, the spin–orbit shifts and the glass's ε∞, which are VASP's.", "check_against_measurements": {"summary": "This method failed its check, against 20 barriers for holes by photoemission on MoS₂ and WS₂ of one or more layers. A change of insulator was 1.31 eV off (root mean square), where 0.5 was allowed and predicting no change gives 1.28. The values were 1.0 eV off, and the worst, one each of TiO₂ and ZnO, 2.5 eV. Three changes of channel on silica were 0.95 eV off, against 0.57. Six conduction edges by internal photoemission were from 0.4 eV too low to 1.4 eV too high. These figures are from before hydrogen was tethered to the anions in the melt. The channel's gap, which the barrier for electrons subtracts, is unchecked, as are the density, the permittivity and the bonds.", "properties": {}}, "caveats": ["The barriers rest on the dipoles of the film's faces, which the potential and the assumed amount of hydrogen set, and the standard errors leave that out. The potential feels no long-range field, and nothing keeps a film unpolarised. So a stack's barriers are for the film's middle, between faces whose own can differ by 2 eV. An insulator that is grown on a sheet may meet it quite differently, and its screening of the sheet's gap isn't included.", "A stack has a gap if r²SCAN gives it over 0.3 eV at its one k-point. The others are averaged in, and the mean is unsound if they are the majority.", "By our own rule, a cell is partly crystallised if its cations' strongest Bragg peak is over half a perfect crystal's. Glassy ones have 0.15 to 0.4 of it, and some lie between.", "The hybrid's gaps of these glasses can miss those of real films by about 2 eV either way. Silica's is 9.9 eV against a measured 8.9 (Afanas'ev and Stesmans, 2000).", "The quick quench leaves defects in some films, such as molecules of water, or silicon with under four anions."], "this_stack": {"electron_barrier_ev": 3.272, "hole_barrier_ev": 0.068, "r2scan_gap_at_one_k_point_ev": 1.495}, "mean_of_all_stacks": {"electron_barrier_ev": 3.035, "hole_barrier_ev": 0.305, "percent_with_a_gap": 100.0}, "partly_crystallised": false, "strongest_bragg_peak_of_the_cations": 0.302, "closest_pair_across_without_hydrogen": {"atoms": "S–O", "angstrom": 2.78}, "hydrogens_on_no_anion": 0, "oxygens_with_two_or_more_hydrogens": 0, "quench_ps": 14.4, "structure_from_learned_potential": {"lattice_angstrom": [[10.97, 0.0, 0.0], [-5.485, 9.5, 0.0], [0.0, 0.0, 25.206]], "sites_fractional": [["W", 0.1468, 0.6417, 0.058], ["S", 0.8146, 0.3086, 0.9953], ["S", 0.8116, 0.3076, 0.1196], ["W", 0.3098, 0.9725, 0.057], ["S", 0.9812, 0.6427, 0.996], ["S", 0.9792, 0.6417, 0.1196], ["W", 0.1459, 0.1414, 0.0567], ["S", 0.8128, 0.8078, 0.9954], ["S", 0.8109, 0.8078, 0.119], ["W", 0.3123, 0.4735, 0.0568], ["S", 0.9795, 0.1429, 0.9946], ["S", 0.9792, 0.1412, 0.1192], ["W", 0.4794, 0.8083, 0.0563], ["S", 0.1464, 0.4759, 0.9957], ["S", 0.1478, 0.4756, 0.1201], ["W", 0.4781, 0.3086, 0.0559], ["S", 0.1451, 0.9743, 0.9948], ["S", 0.1462, 0.9757, 0.1195], ["W", 0.6465, 0.6409, 0.0564], ["S", 0.3119, 0.3081, 0.9942], ["S", 0.3128, 0.3077, 0.1186], ["W", 0.8133, 0.9755, 0.0566], ["S", 0.4791, 0.6409, 0.9948], ["S", 0.4796, 0.641, 0.1176], ["W", 0.6475, 0.1416, 0.0568], ["S", 0.3111, 0.8067, 0.9951], ["S", 0.3142, 0.809, 0.1191], ["W", 0.8144, 0.4744, 0.057], ["S", 0.4774, 0.1395, 0.996], ["S", 0.4787, 0.1416, 0.1169], ["W", 0.9799, 0.8091, 0.0577], ["S", 0.6481, 0.4742, 0.9946], ["S", 0.6472, 0.4735, 0.1173], ["W", 0.9797, 0.3085, 0.0577], ["S", 0.6463, 0.9748, 0.9942], ["S", 0.6461, 0.9743, 0.1179], ["O", 0.5181, 0.3532, 0.7959], ["La", 0.8661, 0.4938, 0.5783], ["La", 0.3569, 0.8984, 0.2843], ["O", 0.3115, 0.0968, 0.2616], ["O", 0.7597, 0.7102, 0.3991], ["O", 0.4105, 0.8012, 0.7633], ["O", 0.6323, 0.2267, 0.8893], ["La", 0.2605, 0.1698, 0.734], ["La", 0.5281, 0.9015, 0.5082], ["O", 0.1128, 0.6399, 0.5975], ["O", 0.2488, 0.6633, 0.3326], ["O", 0.3344, 0.1803, 0.508], ["O", 0.834, 0.7056, 0.5815], ["O", 0.7304, 0.0645, 0.6877], ["O", 0.1147, 0.2588, 0.5292], ["O", 0.8248, 0.1765, 0.2995], ["O", 0.829, 0.9755, 0.3645], ["O", 0.8169, 0.7698, 0.7069], ["Nb", 0.3908, 0.4234, 0.8256], ["La", 0.9662, 0.5294, 0.4319], ["O", 0.5254, 0.4925, 0.8835], ["La", 0.6654, 0.8614, 0.7328], ["O", 0.0306, 0.3486, 0.7415], ["O", 0.7365, 0.8986, 0.533], ["O", 0.6745, 0.7254, 0.2984], ["O", 0.6556, 0.1361, 0.4728], ["La", 0.6718, 0.1319, 0.3778], ["La", 0.5389, 0.0429, 0.8265], ["Nb", 0.2723, 0.8313, 0.5914], ["La", 0.9915, 0.5169, 0.2761], ["O", 0.4453, 0.746, 0.2332], ["La", 0.9607, 0.1868, 0.8184], ["O", 0.9742, 0.4232, 0.5102], ["Nb", 0.2903, 0.8714, 0.7373], ["O", 0.629, 0.6663, 0.7929], ["O", 0.5607, 0.789, 0.4309], ["O", 0.3895, 0.8756, 0.416], ["O", 0.9743, 0.2579, 0.3956], ["La", 0.2823, 0.5655, 0.7032], ["O", 0.423, 0.4759, 0.5473], ["O", 0.827, 0.2354, 0.5934], ["O", 0.416, 0.727, 0.5765], ["La", 0.8769, 0.1764, 0.5158], ["O", 0.8269, 0.5565, 0.7724], ["La", 0.995, 0.8717, 0.3581], ["O", 0.2312, 0.9612, 0.356], ["O", 0.3594, 0.4261, 0.747], ["La", 0.9601, 0.814, 0.7892], ["La", 0.9855, 0.8779, 0.6436], ["O", 0.0333, 0.7622, 0.4403], ["O", 0.1534, 0.1663, 0.3495], ["O", 0.9604, 0.0339, 0.2721], ["La", 0.2023, 0.2471, 0.4476], ["La", 0.5868, 0.6701, 0.5891], ["O", 0.9389, 0.6262, 0.339], ["O", 0.4422, 0.359, 0.3111], ["O", 0.2269, 0.878, 0.8091], ["O", 0.7957, 0.537, 0.4913], ["O", 0.0542, 0.4151, 0.8674], ["Nb", 0.3553, 0.6949, 0.3954], ["O", 0.233, 0.5632, 0.4425], ["O", 0.7082, 0.9844, 0.8178], ["La", 0.7091, 0.4545, 0.8557], ["O", 0.8356, 0.4059, 0.6828], ["La", 0.6957, 0.9543, 0.2467], ["O", 0.3939, 0.2168, 0.4088], ["Nb", 0.9184, 0.4495, 0.75], ["O", 0.1366, 0.7378, 0.2373], ["La", 0.2143, 0.6725, 0.8511], ["O", 0.5255, 0.6529, 0.6773], ["O", 0.2251, 0.2545, 0.832], ["O", 0.454, 0.6042, 0.3626], ["O", 0.2734, 0.8028, 0.5164], ["O", 0.6244, 0.33, 0.5762], ["O", 0.7355, 0.3662, 0.3981], ["O", 0.1127, 0.3691, 0.2908], ["O", 0.4409, 0.2805, 0.6702], ["O", 0.1843, 0.9379, 0.5886], ["O", 0.4448, 0.8503, 0.8778], ["O", 0.5125, 0.1521, 0.3259], ["La", 0.9647, 0.2218, 0.6617], ["O", 0.4655, 0.9975, 0.5856], ["La", 0.6853, 0.4995, 0.3402], ["La", 0.595, 0.7548, 0.8704], ["O", 0.8587, 0.8533, 0.8692], ["Nb", 0.997, 0.203, 0.3278], ["O", 0.1121, 0.1233, 0.6537], ["O", 0.9989, 0.0454, 0.7649], ["O", 0.108, 0.6189, 0.7565], ["O", 0.0526, 0.0098, 0.4484], ["O", 0.3542, 0.5723, 0.8371], ["O", 0.4289, 0.0598, 0.7354], ["O", 0.191, 0.4171, 0.6328], ["O", 0.4982, 0.4601, 0.2177], ["La", 0.5837, 0.313, 0.4865], ["La", 0.2492, 0.9601, 0.4587], ["La", 0.215, 0.5164, 0.5467], ["O", 0.9659, 0.6484, 0.8673], ["O", 0.8034, 0.3084, 0.7984], ["Nb", 0.3375, 0.1656, 0.3351], ["La", 0.5467, 0.2536, 0.2316], ["O", 0.757, 0.4229, 0.2662], ["O", 0.134, 0.8998, 0.7143], ["La", 0.6012, 0.1684, 0.6458], ["La", 0.3768, 0.5233, 0.2777], ["La", 0.6115, 0.5136, 0.7207], ["O", 0.5569, 0.0441, 0.2301], ["Nb", 0.6619, 0.7982, 0.3656], ["O", 0.5638, 0.8945, 0.3287], ["O", 0.305, 0.8004, 0.668], ["La", 0.8576, 0.7802, 0.4902], ["La", 0.3063, 0.2541, 0.5907], ["H", 0.4153, 0.7431, 0.197], ["H", 0.5473, 0.5258, 0.1897], ["H", 0.1131, 0.7671, 0.2047], ["H", 0.0406, 0.0608, 0.2492], ["H", 0.9822, 0.4047, 0.8919], ["H", 0.5853, 0.2013, 0.9233], ["H", 0.9029, 0.8622, 0.903], ["H", 0.976, 0.6865, 0.9026]]}, "structure_after_r2scan": {"lattice_angstrom": [[10.97, 0.0, 0.0], [-5.485, 9.5, 0.0], [0.0, 0.0, 25.206]], "sites_fractional": [["W", 0.1397, 0.6021, 0.0548], ["S", 0.8082, 0.269, 0.9915], ["S", 0.8063, 0.27, 0.1168], ["W", 0.304, 0.9348, 0.0544], ["S", 0.9746, 0.6029, 0.9918], ["S", 0.9718, 0.6015, 0.1165], ["W", 0.1401, 0.1035, 0.054], ["S", 0.8064, 0.7699, 0.9915], ["S", 0.8056, 0.7693, 0.1164], ["W", 0.3067, 0.4365, 0.0541], ["S", 0.9738, 0.1041, 0.9918], ["S", 0.9735, 0.1028, 0.1168], ["W", 0.4722, 0.77, 0.0535], ["S", 0.1396, 0.4359, 0.9921], ["S", 0.1407, 0.4361, 0.1172], ["W", 0.4726, 0.27, 0.0534], ["S", 0.1387, 0.9359, 0.9916], ["S", 0.1383, 0.936, 0.1167], ["W", 0.6393, 0.6036, 0.0536], ["S", 0.3061, 0.2701, 0.9912], ["S", 0.3071, 0.27, 0.1162], ["W", 0.8072, 0.9367, 0.054], ["S", 0.4722, 0.6037, 0.9914], ["S", 0.4732, 0.6046, 0.1155], ["W", 0.6405, 0.104, 0.054], ["S", 0.3036, 0.7681, 0.9918], ["S", 0.3062, 0.7696, 0.1165], ["W", 0.8074, 0.4355, 0.0533], ["S", 0.4704, 0.0997, 0.9926], ["S", 0.4724, 0.1031, 0.1158], ["W", 0.9725, 0.7689, 0.0542], ["S", 0.641, 0.4377, 0.9915], ["S", 0.6417, 0.4363, 0.1148], ["W", 0.9735, 0.2696, 0.0546], ["S", 0.6408, 0.9375, 0.9918], ["S", 0.6399, 0.9364, 0.116], ["O", 0.5096, 0.3692, 0.7981], ["La", 0.864, 0.494, 0.5811], ["La", 0.3653, 0.9058, 0.2926], ["O", 0.3192, 0.0959, 0.2672], ["O", 0.7629, 0.7137, 0.397], ["O", 0.3916, 0.8016, 0.7668], ["O", 0.6303, 0.2531, 0.8927], ["La", 0.2597, 0.1873, 0.7331], ["La", 0.5241, 0.8953, 0.5063], ["O", 0.1179, 0.6352, 0.6111], ["O", 0.2463, 0.6584, 0.336], ["O", 0.3409, 0.1894, 0.5018], ["O", 0.8285, 0.7019, 0.5827], ["O", 0.7178, 0.0763, 0.6888], ["O", 0.1226, 0.2671, 0.5279], ["O", 0.8406, 0.177, 0.2917], ["O", 0.8284, 0.9738, 0.3613], ["O", 0.8058, 0.7988, 0.6987], ["Nb", 0.3801, 0.4344, 0.831], ["La", 0.9779, 0.5379, 0.4354], ["O", 0.5297, 0.5115, 0.886], ["La", 0.6414, 0.8727, 0.7321], ["O", 0.0209, 0.3724, 0.7378], ["O", 0.731, 0.8985, 0.5363], ["O", 0.664, 0.7271, 0.2933], ["O", 0.6649, 0.1274, 0.4718], ["La", 0.7074, 0.1414, 0.377], ["La", 0.5251, 0.0645, 0.829], ["Nb", 0.2746, 0.8239, 0.592], ["La", 0.002, 0.5341, 0.281], ["O", 0.4455, 0.7474, 0.2325], ["La", 0.9499, 0.2021, 0.8201], ["O", 0.9732, 0.4255, 0.5139], ["Nb", 0.2819, 0.8872, 0.741], ["O", 0.6674, 0.7127, 0.7974], ["O", 0.5624, 0.7839, 0.4302], ["O", 0.3705, 0.8503, 0.4227], ["O", 0.9863, 0.2705, 0.3854], ["La", 0.2649, 0.5765, 0.6985], ["O", 0.4299, 0.4936, 0.5518], ["O", 0.8314, 0.2409, 0.5986], ["O", 0.4132, 0.7378, 0.5858], ["La", 0.88, 0.1766, 0.5219], ["O", 0.8221, 0.5816, 0.7706], ["La", 0.0072, 0.889, 0.3651], ["O", 0.2547, 0.9908, 0.3693], ["O", 0.3459, 0.4417, 0.7543], ["La", 0.9291, 0.8355, 0.7875], ["La", 0.9943, 0.8732, 0.642], ["O", 0.0287, 0.7659, 0.4455], ["O", 0.1744, 0.1853, 0.3481], ["O", 0.984, 0.0399, 0.2705], ["La", 0.2105, 0.2608, 0.4455], ["La", 0.5923, 0.6844, 0.5963], ["O", 0.948, 0.6378, 0.3435], ["O", 0.4643, 0.3644, 0.3], ["O", 0.2523, 0.9137, 0.8156], ["O", 0.7911, 0.5362, 0.4908], ["O", 0.0488, 0.4401, 0.8689], ["Nb", 0.3533, 0.6806, 0.3979], ["O", 0.2366, 0.5381, 0.4436], ["O", 0.6954, 0.0051, 0.8167], ["La", 0.7102, 0.4806, 0.8537], ["O", 0.8099, 0.4252, 0.6834], ["La", 0.6983, 0.953, 0.2491], ["O", 0.4401, 0.2956, 0.4028], ["Nb", 0.9102, 0.4705, 0.7474], ["O", 0.1479, 0.7526, 0.2385], ["La", 0.2199, 0.6956, 0.8491], ["O", 0.5085, 0.6561, 0.683], ["O", 0.2154, 0.2711, 0.8431], ["O", 0.4583, 0.6, 0.3612], ["O", 0.2571, 0.7632, 0.5183], ["O", 0.6224, 0.3294, 0.5758], ["O", 0.7582, 0.3675, 0.4002], ["O", 0.1304, 0.3809, 0.2818], ["O", 0.4415, 0.304, 0.6721], ["O", 0.1704, 0.9155, 0.5749], ["O", 0.4468, 0.8713, 0.8831], ["O", 0.5284, 0.1616, 0.3315], ["La", 0.964, 0.2113, 0.6682], ["O", 0.4545, 0.0033, 0.577], ["La", 0.6857, 0.4914, 0.3479], ["La", 0.6013, 0.7856, 0.871], ["O", 0.8811, 0.9371, 0.8691], ["Nb", 0.0186, 0.2156, 0.3191], ["O", 0.1174, 0.1175, 0.6495], ["O", 0.9977, 0.0893, 0.758], ["O", 0.0997, 0.6438, 0.7553], ["O", 0.0523, 0.0155, 0.4483], ["O", 0.3618, 0.5946, 0.8451], ["O", 0.425, 0.0758, 0.7371], ["O", 0.1898, 0.4067, 0.6352], ["O", 0.4981, 0.4612, 0.2021], ["La", 0.5917, 0.3077, 0.4847], ["La", 0.2373, 0.9486, 0.473], ["La", 0.2157, 0.5182, 0.5488], ["O", 0.9579, 0.6925, 0.8663], ["O", 0.8028, 0.3387, 0.8002], ["Nb", 0.3593, 0.1818, 0.3402], ["La", 0.5511, 0.2563, 0.2345], ["O", 0.7627, 0.4281, 0.2691], ["O", 0.123, 0.9128, 0.7226], ["La", 0.5946, 0.1708, 0.6444], ["La", 0.3932, 0.5278, 0.2745], ["La", 0.6, 0.5201, 0.721], ["O", 0.5578, 0.0437, 0.2317], ["Nb", 0.6609, 0.7945, 0.3637], ["O", 0.5673, 0.9013, 0.3308], ["O", 0.3154, 0.8395, 0.6697], ["La", 0.8427, 0.7718, 0.4915], ["La", 0.3115, 0.2663, 0.5886], ["H", 0.4047, 0.7588, 0.2003], ["H", 0.5891, 0.5439, 0.1972], ["H", 0.1229, 0.8082, 0.2164], ["H", 0.072, 0.0558, 0.2552], ["H", 0.9601, 0.4347, 0.8768], ["H", 0.5652, 0.2362, 0.9212], ["H", 0.9403, 0.9388, 0.8976], ["H", 0.9789, 0.7461, 0.8987]]}, "definitions": "The barrier for holes is the channel's valence edge less the insulator's, and that for electrons is the insulator's conduction edge less the channel's. By our own rule, the glass's valence edge passes over one filled level for every 20 anions, which in oxides usually puts it 0.2 to 0.7 eV under the highest, and with nitrogen can put it further. Its conduction edge passes over up to as many empty levels that are spread over fewer than ten atoms.", "run_times": ["r²SCAN and HSE06 on the channel in our DFT code, 2 runs (3 to 12 atoms): 22 to 28 s each on 16 vCPUs (AMD EPYC, Intel Xeon).", "melt, quench and vibrations of the glass with PET-MAD, 6 runs (92 atoms): 1,123 to 1,785 s each on 4 vCPUs (AMD EPYC, Intel Xeon).", "r²SCAN relaxation of the glass in our DFT code, 6 runs (92 atoms): 192 to 1,268 s each on 16 vCPUs (AMD EPYC, Intel Xeon).", "levels of the glass in our DFT code, once with HSE06 and twice with dielectric-dependent PBE0, 6 runs (92 atoms): 231 to 415 s each on 16 vCPUs (AMD EPYC, Intel Xeon).", "melt and quench of the film with PET-MAD, 16 runs (120 atoms): 794 to 2,094 s each on 4 vCPUs (AMD EPYC, Intel Xeon).", "relaxation of the sheet on the film with PET-MAD and D3, 16 runs (156 atoms): 284 to 570 s each on 4 vCPUs (AMD EPYC, Intel Xeon).", "r²SCAN+rVV10 relaxation of the stack in our DFT code, 16 runs (156 atoms): 83 to 172 s each on 16 vCPUs (AMD EPYC, Intel Xeon)."]}